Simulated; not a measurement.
{"formula": "Fr4CaMg3F12", "space_group": "R-3m", "property": "refractive index and optical absorption", "method": {"name": "r²SCAN by independent particles, moved to HSE06's gap, without excitons, local fields, phonons or spin–orbit coupling", "program": "dft", "known_error": "In our tests on 54 crystals with direct gaps over 1.2 eV, it missed the refractive index measured below the gap by 3% on average, while Abbe numbers were about a quarter too high, and absorption near the edge was often only half the measured."}, "notes": ["The onsets rest on HSE06's gap, which is too narrow in such halides, and leave out excitons, which lower a real edge and so take back part of that error. In our tests on five, that gap lay from 1.5 eV under the measured edge of absorption to 0.3 above it.", "The remaining notes are on the crystal's structure and ground state.", "Nearly all the compounds of Fr from which the hull is built are copies of like elements' compounds, so a missing competing phase is likelier than usual.", "The gap of a halide in r²SCAN is typically 25 to 35% too narrow, by our tests.", "With spin–orbit coupling a gap in r²SCAN is usually too narrow, so it needn't be nearer the real one than the gap without."], "caution": "Some of these results are doubtful; see the notes after them.", "structure": {"cell": {"a": 6.338, "c": 30.022}, "sites": [["Fr", "6c", 0, 0, 0.1314], ["Fr", "6c", 0, 0, 0.2833], ["Ca", "3a", 0, 0, 0], ["Mg", "3b", 0, 0, 0.5], ["Mg", "6c", 0, 0, 0.4087], ["F", "18h", 0.1355, 0.8645, 0.4563], ["F", "18h", 0.1569, 0.8431, 0.6249]], "relaxed_in": "r²SCAN", "starting_structure": "a guess, made by putting other elements into another crystal's structure, with its cell estimated from like compounds, by learned potentials and a fit to DFT's volumes"}, "values": {"refractive_index_at_long_wavelengths": 1.54, "electronic_permittivity": 2.37, "refractive_index_at_589_nm": 1.55, "birefringence_at_long_wavelengths": 0.002, "birefringence_at_589_nm": 0.002, "abbe_number": 88, "onset_of_direct_absorption_at_1_per_μm_eV": 8.49, "onset_above_band_gap_eV": 0.06, "onset_of_direct_absorption_at_10_per_μm_eV": 9.36, "direct_absorption_at_589_nm_per_μm": 0, "efficiency_of_an_ideal_solar_cell_0.5_μm_thick_by_direct_absorption_percent": 0.0}, "ground_state": {"method": "r²SCAN", "program": "dft", "energy_above_hull_meV_per_atom": 0, "magnetic_order": "none"}, "notes_on_the_results": {"notes": ["Every transition is moved up by 1.09 eV, which makes the least direct gap 8.47 eV, as in HSE06. The band gap in HSE06 is 8.43 eV, and without phonons nothing is absorbed between the two.", "The transition across r²SCAN's least direct gap, at Γ, is allowed: its Kane energy 2|p|²/m is 5.81 eV, as a mean over polarisations (8.7 across c and 0.00 along c). That is summed over the 2 transitions within about 0.03 eV of the lowest.", "Some polarisation reaches 1 per μm at 8.48 eV, and at 8.73 eV all of them do, a spread of 0.25 eV. By axis, it is first reached at 8.48 eV across c and 8.73 eV along c.", "Up to 15 eV, the mean ε₂, smoothed by 0.1 eV, has peaks of 3.0 at 11.2 eV and 4.1 at 14.5 eV.", "Spin–orbit coupling, which is left out, narrows the least direct gap by 0.52 eV, and may move the onsets by as much."]}, "run_times": {"this_property": ["HSE06 single point with band energies (20 atoms, 25 k-points, bands at 3 k-points): 24 s on 32 vCPUs (Intel Xeon).", "r²SCAN single point with independent-particle optics, 2 runs (20 atoms, 49 k-points): 32 s (1 k-point for the optics, 56 empty bands) and 9.2 min (85 empty bands, k·p interpolation between the k-points) on 4 vCPUs (Intel Xeon).", "Together these used 52 vCPU-minutes."]}}